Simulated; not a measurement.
{"formula": "IrZn13", "space_group": "C2/m", "property": "orbital make-up of the electronic states", "method": {"name": "r²SCAN, with Löwdin's projections of the states", "program": "our DFT code", "known_error": "In our tests on 61 crystals, our DFT code and VASP agreed within 0.05 eV on a centre and 1 point on a share nine times in ten, but another choice of orbitals often changes a share by 10 to 60% of itself, and typically moves a centre by 0.1 eV, or by 0.3 for an early metal's d and 0.7 for a metal's p."}, "notes": ["Our DFT code projects the states on free atoms' orbitals, made orthogonal by Löwdin's method, and our own script averages over energy, so counts and shares are approximate.", "A shell's centre is the mean energy of the middle 80% of its filled states, over all its element's atoms, and its marks are the means around their 10% and 90% points. Its count includes its share of the bonds, so a formally empty shell has one too.", "In our tests against measurement (in arXiv:1505.05245 and arXiv:2007.11150), r²SCAN put the d states of Zn and Cd 1.6 to 3.2 eV too high.", "Energies are from the Fermi level, and states are counted down to −12 eV, or −17 for Zn 3d. A shell may have gaps between its marks, so its centre is a mean and needn't be a level. Weight in a distant band can pull a mark far out, and the centre too.", "Densities of states are of both spins, and are converged to about 5%, except beside narrow peaks and in dips. Those at the Fermi level are averaged over about 0.1 eV, so beside a steep edge they take in its tail.", "These states are calculated without spin–orbit coupling, which would split Ir 5d."], "caution": "Some of these results are doubtful; see the notes after them.", "structure": {"cell": {"a": 10.782, "b": 7.448, "c": 5.089, "beta": 101.07}, "sites": [["Ir", "2a", 0, 0, 0], ["Zn", "2c", 0, 0, 0.5], ["Zn", "4i", 0.2244, 0, 0.866], ["Zn", "4i", 0.3878, 0, 0.5688], ["Zn", "8j", 0.08, 0.305, 0.8232], ["Zn", "8j", 0.1812, 0.183, 0.3007]], "relaxed_in": "r²SCAN", "starting_structure": "a calculated one, made by putting other elements into a structure from the Materials Project or the Crystallography Open Database and relaxing it with the learned potential PET-OMat"}, "values": {"filled_shells": {"Ir 5d": {"electrons_per_atom": 8.6, "centre_eV": -3.36, "lower_mark_eV": -6.4, "upper_mark_eV": -1.5}, "Zn 3d": {"electrons_per_atom": 10.0, "centre_eV": -7.98, "lower_mark_eV": -8.7, "upper_mark_eV": -7.4}}, "states_at_the_fermi_level_per_eV_per_atom": 0.2, "mean_states_per_eV_per_atom_in_ranges_from_the_fermi_level": {"−1.5 to 0 eV": 0.25, "−0.3 to 0 eV": 0.19, "0 to 0.3 eV": 0.2, "0 to 1.5 eV": 0.23}, "shares_at_the_fermi_level_percent": {"Ir 5d": 9, "Zn 3d": 2, "the rest": 89}, "states_at_the_fermi_level_per_eV_per_atom_of_its_element": {"Ir 5d": 0.24, "Zn 3d": 0.005}}, "ground_state": {"method": "r²SCAN", "program": "our DFT code", "energy_above_hull_meV_per_atom": 0, "magnetic_order": "none"}, "notes_on_the_results": {"notes": ["Within 1.5 eV of the Fermi level the density of states, per eV and atom and averaged over about 0.1 eV, is highest (0.37) at −1.30 eV. Within 1.5 eV of the Fermi level it is lowest (0.19) at +0.45 eV.", "The rest of the states lies in shells that aren't named, such as most elements' outer s, or in no orbital, as between the atoms. At the Fermi level it is so large that the named shells are a poor description. Most metals' empty p shells aren't projected on, so their neighbours' counts and shares take in part of that weight."]}, "run_times": {"this_property": ["Our DFT code, r²SCAN single point with density of states (14 atoms, 252 k-points, 1,573-point k-mesh for the density of states): 48 s on 16 vCPUs (AMD EPYC)."]}}